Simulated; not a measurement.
{"formula": "KAgO", "space_group": "I4/mmm", "property": "point defect", "of": {"defect": "Cd on Ag's site"}, "method": {"name": "r²SCAN supercell at one k-point, searched from several starting structures in PBEsol, relaxed in VASP, given its energies by single points in our DFT code, corrected for its size, and set against HSE06's band edges", "program": "VASP 6.6.1 for the supercells' structures, with our DFT code for their energies, our DFT code for the band edges and the permittivity, and pydefect 0.10.1 for the correction", "known_error": "Twenty donors' levels were 0.15 eV from measured ones on average, but the seven deeper than 0.1 eV were 0.4 off and the worst 1.4; formation energies were 0.5 eV off for Schottky and Frenkel pairs, nearly all in halides, and a like calculation of neutral oxygen vacancies was 0.8 eV off. All those tests but the oxygen vacancies' had VASP's energies for the supercells, and not our DFT code's. The cells weren't relaxed again in our DFT code, which would usually change the energies only slightly. A capture's relaxation and emission peak are more sensitive to that."}, "notes": ["Charges from +1 to −1 were calculated, in a supercell of 48 atoms whose images lie 10.9 Å apart. There, at one mean-value k-point, away from Γ, VASP relaxed eight defect structures with PBEsol, and then, with r²SCAN, the best at each charge that the defect held. A relaxation stops, often at its first step in the second functional, once it is predicted to gain under 4 meV more in the first or 8 meV in the second, and that gain is counted. One that runs out of steps may have up to 50 meV left. The size correction (after Kumagai and Oba) uses a static permittivity of 5.0 to 6.3 by axis.", "The remaining notes are on the crystal's structure and ground state.", "r²SCAN puts Cu's and Ag's filled d levels too high, so such a compound's gap is typically 0.8 to 1.5 eV too narrow, and can close."], "caution": "Some of these results are doubtful; see the notes after them.", "structure": {"cell": {"a": 9.837, "c": 5.447}, "sites": [["K", "8i", 0.3213, 0, 0], ["Ag", "8h", 0.3513, 0.3513, 0], ["O", "8j", 0.2049, 0.5, 0]], "relaxed_in": "r²SCAN", "starting_structure": "a measured one from the Crystallography Open Database"}, "values": {"host_band_gap_eV": 2.94, "stable_charges": [1, 0, -1], "transition_levels": [{"charges": "+1/0", "above_valence_band_eV": 2.06, "below_conduction_band_eV": 0.88}, {"charges": "0/-1", "above_valence_band_eV": 2.71, "below_conduction_band_eV": 0.23}], "formation_energy_with_fermi_level_at_valence_band_top_eV": {"+1": -0.5, "0": 1.56, "-1": 4.27}, "formation_energy_with_fermi_level_in_mid_gap_eV": 0.97, "growth_for_these_energies": {"favours_the_defect": "most", "chemical_potentials_from_elements_at_0_K_eV": {"Cd": -1.16, "Ag": 0.0}, "in_equilibrium_with": ["elemental Ag", "solid K₂CdO₂ from the Materials Project"]}, "unpaired_electrons": {"+1": 0, "0": 1, "-1": 0}, "capture_of_a_carrier": {"charge_before": 0, "captures": "hole", "zero_phonon_line_eV": 2.06, "relaxation_energy_eV": 0.54, "mean_phonon_energy_meV": 38, "huang_rhys_factor": null, "classical_barrier_to_nonradiative_capture_eV": null, "emission_peak_if_radiative_eV": 1.53, "emission_width_at_300_K_eV": 0.42}}, "ground_state": {"method": "r²SCAN", "program": "our DFT code", "energy_above_hull_meV_per_atom": 0, "magnetic_order": "none"}, "notes_on_the_results": {"notes": ["Aligned by the mean electrostatic potential, HSE06's valence-band top lies 0.75 eV below r²SCAN's, and its conduction-band bottom 0.31 eV above r²SCAN's, whose gap is 1.88 eV with the supercell's settings. Unless it is said below, a deep level stays put while those edges move, so its depth changes by that edge's shift.", "The formation energies and levels are from single points in our DFT code with r²SCAN, at the same k-point, on the structures that VASP relaxed: the perfect cell's and the defect's at charges of +1, 0 and −1. The elements' energies are our DFT code's too, as the chemical potentials are. The structures, the spins, the orbitals that decide which states count and the relaxation that follows a capture are VASP's. So are r²SCAN's own gap and band edges above.", "At a charge of +1, it has 2 O at 2.02 Å, where Ag had 2 O at 2.05 Å. At a charge of 0, with one unpaired electron and 53% of the atoms' spin on one Cd and two O, it has 2 O at 2.15 Å, where Ag had 2 O at 2.05 Å, and lies 0.5 Å off the site. At a charge of −1, it has 2 O at 2.26 Å, where Ag had 2 O at 2.05 Å, and lies 0.8 Å off the site.", "At a charge of 0 the defect can capture a hole from the valence-band top, which frees 2.06 eV. The atoms then move, by 5.2 amu^½ Å in mass-weighted distance, and give 0.54 eV to phonons, so the emission peaks at 1.53 eV. Of that relaxation, 0.14 eV is the correction for the cell's size, mostly for the ions' polarisation beyond it. The motion and its forces are only those within the cell. By the forces that set off that motion, the phonons' mean energy is 38 meV. That makes the band 0.34 eV wide at half its height in the cold, and 0.42 eV at 300 K. The classical barrier to capture and the Huang–Rhys factor are too sensitive to the small forces that were left on the initial structure to be given. Any error in HSE06's gap passes into these energies. Stiff modes rule the phonons' mean energy, so a Huang–Rhys factor made from it would be a lower bound. In our tests in GaN, this method's emission peaks were 0.15 to 0.9 eV too low.", "O₂ is taken as no richer than at 1000 K and 1 bar, and all else is at 0 K. With the Fermi level less than 0.50 eV above the valence-band top its energy is below zero, so it would form until it had pushed the Fermi level back.", "The level (0/−1) lies inside r²SCAN's own conduction band, and would leave the gap if it moved with that edge to HSE06's. Only the nearest neighbours are listed, so longer bonds may be left out. HSE06 often makes so wide a gap too narrow, by a few tenths of an eV or, in the widest, by over 2 eV, so levels may lie further from one edge or both than is given, and one just inside the true gap may be missed. The edges' error also passes into the formation energies of charged states, and of those with a shallow or localised carrier."]}, "run_times": {"this_property": ["Our DFT code, r²SCAN single point (12 atoms, 45 k-points): 5 s on 4 vCPUs (Intel Xeon).", "Our DFT code, HSE06 single point with band energies (12 atoms, 45 k-points, bands at 2 k-points): 47 s on 16 vCPUs (Intel Xeon).", "Our DFT code, r²SCAN single point with band energies (12 atoms, 81 k-points, bands at 4 k-points): 7 s on 4 vCPUs (Intel Xeon).", "Our DFT code, r²SCAN DFPT Γ-point phonons, permittivity and Born charges with their ground state (12 atoms, 81 k-points, further k-points of its own for the field's response): 36 s on 16 vCPUs (AMD EPYC).", "pydefect, finite-size charge corrections, 9 runs: 2 to 3 s each on 4 vCPUs (Intel Xeon), summing to 19 s.", "Our DFT code, r²SCAN single point, 4 runs (48 atoms, 1 k-point): from 23 s (charged cell) to 47 s (spin-polarised) on 4 vCPUs (Intel Xeon), summing to 2.0 min.", "Its runs, timed or not, include those on the perfect crystal, and any on an element, but not those behind its hull of competing phases."]}}